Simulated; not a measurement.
{"formula": "V6NiRh", "space_group": "Pm-3", "property": "relaxed structure and formation energy", "method": {"name": "r²SCAN", "program": "dft", "known_error": "On alloys and other crystals with few anions or none in our tests, it missed measured formation enthalpies by 0.05 eV per atom and volumes by 1.5% on average. Its competing phases and elements may have used any of our builds. Put on one zero, their energies agreed within 0.13 meV per atom in nine of ten, but about one magnetic run in fifty ended in another state."}, "notes": ["A learned potential took the relaxation's first steps, and DFT finished it. No distortion of lower symmetry was looked for, except any that an order of spins or orbitals brings, so the crystal may be unstable against one.", "The hull is built from a list of measured and predicted phases of these elements, in the same method. Most of those were relaxed by a learned potential and then loosely by DFT, which in a few left the potential's cell as it was.", "In our tests the cohesive energies of 22 transition metals missed by 0.4 eV per atom on average, and a compound carries its elements' errors in proportion.", "The states at the Fermi level are averaged over about 0.1 eV.", "The formation energy is relative to bcc V, ferromagnetic fcc Ni and fcc Rh.", "Our list of phases has no other structure of this formula, so none was compared."], "values": {"formation_energy_eV_per_atom": -0.26, "energy_above_hull_meV_per_atom": 8, "cohesive_energy_eV_per_atom": 5.03, "band_gap_eV": 0.0, "states_at_fermi_level_per_eV_per_atom": 0.93, "unenhanced_sommerfeld_coefficient_mJ_per_K2_per_mol_of_atoms": 2.2, "density_g_per_cm3": 7.5, "volume_Å3_per_atom": 12.93, "magnetic_order": "none", "dimensions_of_bonding": 3, "is_polar": false, "nearest_neighbours_Å": {"V–V": 2.31, "V–Ni": 2.62, "V–Rh": 2.63}, "neighbours": {"V": "10 V (1 at 2.31, 1 at 2.38 and 8 at 2.87 Å), 2 Ni at 2.62 Å and 2 Rh at 2.63 Å", "Ni": "12 V at 2.62 Å [icosahedron]", "Rh": "12 V at 2.63 Å [icosahedron]"}, "lowest_mixture_of_other_formulas": [{"formula": "V3Ni", "space_group": "Pm-3n", "share_of_atoms": 0.5, "formation_energy_eV_per_atom": -0.17, "structure_is_from": "the Materials Project"}, {"formula": "V3Rh", "space_group": "Pm-3n", "share_of_atoms": 0.5, "formation_energy_eV_per_atom": -0.365, "structure_is_from": "the Materials Project"}], "energy_above_that_mixture_meV_per_atom": 8}, "structure": {"cell": {"a": 4.694}, "sites": [["V", "6f", 0.2465, 0, 0.5], ["Ni", "1a", 0, 0, 0], ["Rh", "1b", 0.5, 0.5, 0.5]], "relaxed_in": "r²SCAN", "before_relaxation": {"source": "a calculated one, made by putting other elements into a structure from the Materials Project or the Crystallography Open Database and relaxing it with the learned potential PET-OMat", "space_group": "Pm-3", "cell": {"a": 4.727}, "sites": [["V", "6f", 0.2473, 0, 0.5], ["Ni", "1a", 0, 0, 0], ["Rh", "1b", 0.5, 0.5, 0.5]]}}, "notes_on_the_results": {"notes": ["The relaxed crystal is itself among the listed phases, one from OQMD.", "No lower state came from starting with parallel or opposed spins."]}, "run_times": {"relaxation_and_ground_state": ["The learned potential PET-OMat, first guess at the structure, which DFT may not use (8 atoms): 13 s on 4 vCPUs (AMD EPYC).", "r²SCAN single point, 9 runs: from 8 s (8 atoms, 432 k-points, light settings) to 32 s (8 atoms, 432 k-points, spin-polarised, light settings) on 4 vCPUs (AMD EPYC), summing to 2.3 min.", "r²SCAN single point, 5 runs (16 atoms, spin-polarised, light settings): from 13 s to 19 s (both of those: 216 k-points) on 16 vCPUs (AMD EPYC), summing to 77 s.", "r²SCAN relaxation (8 atoms, 432 k-points, 6 steps): 12 s on 4 vCPUs (AMD EPYC).", "r²SCAN single point with band energies (8 atoms, 432 k-points, bands at 121 k-points): 13 s on 4 vCPUs (AMD EPYC).", "Together these used 32 vCPU-minutes."]}}